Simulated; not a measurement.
{"formula": "Ca3Ni3(AsO4)4", "space_group": "P2_1/c", "property": "band gap", "method": {"name": "HSE06, without phonons or spin–orbit coupling", "program": "dft", "known_error": "In our tests on 44 magnetic insulators of 3d metals, HSE06 missed the measured gap, mostly an edge of absorption, by 0.7 eV on average, and was usually too wide."}, "notes": ["Whether the gap is direct is judged in the zone of the magnetic cell, which is twice as large as the crystal's primitive cell and folds its bands.", "Excitations within a partly filled d shell can absorb light far below this gap.", "The remaining notes are on the crystal's structure and ground state.", "r²SCAN+U can choose the wrong magnetic order, or give one to a crystal that really has none."], "structure": {"cell": {"a": 8.878, "b": 5.052, "c": 16.994, "beta": 115.63}, "sites": [["Ca", "2a", 0, 0, 0], ["Ca", "4e", 0.3071, 0.0297, 0.2712], ["Ni", "2d", 0.5, 0, 0.5], ["Ni", "4e", 0.2043, 0.5311, 0.3771], ["As", "4e", 0.0431, 0.5195, 0.1569], ["As", "4e", 0.4368, 0.5281, 0.596], ["O", "4e", 0.0202, 0.645, 0.6405], ["O", "4e", 0.1029, 0.1347, 0.5891], ["O", "4e", 0.1401, 0.5929, 0.8472], ["O", "4e", 0.1972, 0.0319, 0.7591], ["O", "4e", 0.2604, 0.5894, 0.5056], ["O", "4e", 0.4098, 0.2184, 0.9136], ["O", "4e", 0.4273, 0.6312, 0.6863], ["O", "4e", 0.4878, 0.7164, 0.8981]], "relaxed_in": "r²SCAN+U (U = 2.4 eV on Ni)", "starting_structure": "a calculated one from the Materials Project"}, "values": {"band_gap_eV": 3.83, "gap_type": "indirect, but nearly direct", "least_direct_gap_eV": 3.86, "sizes_of_the_largest_moments_within_atomic_spheres_μB": {"Ni": 1.71}}, "ground_state": {"method": "r²SCAN+U", "program": "dft", "energy_above_hull_meV_per_atom": 31, "band_gap_eV": 2.62, "magnetic_order": "antiferromagnetic"}, "notes_on_the_results": {"notes": ["HSE06's result is from a start with the d or f orbitals filled another way.", "From the usual start a spin shrank or turned over, and the run ended 10 meV per atom higher, with no atom moved."]}, "run_times": {"this_property": ["HSE06 single point with band energies, 2 runs (104 atoms, 4 k-points, bands at 3 k-points, spin-polarised): 3.0 to 4.3 min each on 32 vCPUs (AMD EPYC).", "PBEsol+U single point, 3 runs (104 atoms, 3 k-points, spin-polarised): 69 s to 3.4 min each on 4 vCPUs (Intel Xeon 6975P-C), summing to 6.0 min.", "PBEsol+U search for the lowest filling of the orbitals, with its SCF unconverged (104 atoms, 3 k-points, spin-polarised, light settings): 16 min on 4 vCPUs (Intel Xeon 6975P-C).", "Together these used 5.4 vCPU-hours."]}}